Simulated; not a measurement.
{"formula": "NbS3", "space_group": "P-1", "property": "phonon spectrum", "method": {"name": "harmonic phonons by finite displacements in r²SCAN+rVV10", "program": "The DFT code for the forces and phonopy 4.13 for the interpolation, with our own scripts for the force constants and sums", "known_error": "In our tests of r²SCAN on insulators without moments, the highest optical frequency at Γ, without any longitudinal shift, was typically 1.3% from the measured one (91 crystals) and the entropy at 298 K 1.2% (62), with nine in ten within about 6 and 4%, but one soft polar mode was 30% too low."}, "notes": ["The force constants are from frozen waves at 8 distinct wavevectors, on a superlattice that is at least 9 Å across.", "The LO–TO splitting is from Born charges and ε∞ found by perturbation theory with r²SCAN.", "The optical frequencies at Γ are without the shift of the longitudinal modes.", "The sums over the modes are given whether or not the crystal survives to each temperature, and leave out anharmonicity and thermal expansion.", "An instability between the calculated wavevectors could be missed, as could a weak one to a uniform strain.", "The Debye temperature is that of a Debye spectrum with the same mean frequency, and can lie far from the usual one, which rests on the sound waves.", "The dispersion's lines are in the reciprocal axes of the conventional cell, and run from Γ up to the wave that doubles the primitive cell. A point with * is interpolated, which is least sure for the lowest branches, and can make a real mode imaginary. At ζ = 0 the longitudinal modes have their shift for that direction. On a superlattice under 10 Å across, a low mode with * can be off by half or more, as one was in our test of HfVGe.", "Wavevectors q are in the reciprocal axes of the conventional cell."], "caution": "Some of these results are doubtful; see the notes after them.", "structure": {"cell": {"a": 4.995, "b": 6.755, "c": 9.184, "alpha": 90.07, "beta": 97.19, "gamma": 90.02}, "sites": [["Nb", "2i", 0.2137, 0.0973, 0.3447], ["Nb", "2i", 0.2166, 0.6492, 0.3537], ["S", "2i", 0.0244, 0.6229, 0.8127], ["S", "2i", 0.0352, 0.133, 0.837], ["S", "2i", 0.26, 0.3661, 0.544], ["S", "2i", 0.2651, 0.8856, 0.5633], ["S", "2i", 0.3661, 0.8678, 0.1564], ["S", "2i", 0.3779, 0.3764, 0.1857]], "relaxed_in": "r²SCAN+rVV10", "starting_structure": "a calculated one from the Materials Project"}, "values": {"has_imaginary_modes": false, "highest_frequency_cm-1": 590, "optical_frequencies_at_gamma_cm-1": [65, 66, 82, 107, 108, 130, 152, 153, 154, 155, 164, 189, 192, 199, 201, 231, 232, 240, 246, 262, 263, 268, 275, 275, 299, 300, 304, 308, 310, 317, 323, 327, 331, 335, 338, 339, 351, 352, 352, 392, 400, 564, 565, 577, 580], "highest_longitudinal_frequency_at_gamma_cm-1": 581, "frequencies_at_zone_boundary_cm-1": {"q = (0, 0, 1/2)": [18, 29, 44, 64, 66, 79, 100, 111, 130, 145, 152, 153, 160, 166, 189, 191, 195, 195, 231, 232, 242, 246, 260, 265, 271, 275, 275, 299, 302, 302, 307, 313, 316, 323, 327, 333, 335, 336, 338, 352, 352, 352, 391, 401, 564, 565, 579, 582], "q = (0, 1/2, 0)": [65, 68, 81, 82, 87, 94, 99, 100, 108, 114, 124, 145, 155, 161, 180, 185, 208, 226, 236, 242, 252, 256, 263, 269, 272, 281, 286, 288, 292, 298, 308, 315, 319, 321, 325, 328, 338, 339, 345, 345, 346, 352, 382, 392, 567, 568, 574, 577], "q = (0, 1/2, 1/2)": [66, 67, 79, 82, 86, 87, 98, 98, 108, 113, 119, 138, 164, 166, 183, 189, 208, 226, 236, 242, 252, 258, 258, 269, 270, 280, 285, 286, 293, 298, 308, 314, 321, 322, 326, 329, 338, 340, 343, 344, 346, 350, 382, 392, 565, 570, 575, 576], "q = (1/2, 0, 0)": [75, 81, 88, 97, 138, 140, 143, 143, 166, 167, 174, 176, 180, 181, 192, 194, 206, 208, 247, 248, 250, 250, 262, 262, 276, 277, 290, 291, 306, 308, 313, 314, 318, 319, 325, 325, 332, 335, 341, 344, 354, 354, 394, 394, 574, 575, 585, 590], "q = (1/2, 0, 1/2)": [76, 80, 90, 94, 142, 143, 145, 146, 165, 165, 172, 173, 177, 178, 196, 196, 206, 208, 247, 248, 250, 250, 262, 262, 276, 278, 289, 290, 306, 307, 314, 314, 316, 318, 325, 326, 332, 334, 342, 346, 354, 354, 393, 394, 574, 575, 585, 590], "q = (1/2, 1/2, 0)": [115, 116, 119, 122, 133, 134, 137, 137, 149, 149, 154, 155, 166, 167, 182, 182, 242, 243, 249, 251, 258, 261, 270, 272, 277, 277, 283, 284, 300, 304, 313, 316, 317, 319, 324, 324, 333, 333, 342, 343, 350, 352, 386, 386, 577, 580, 582, 584], "q = (1/2, 1/2, 1/2)": [115, 116, 119, 125, 134, 134, 137, 139, 147, 147, 152, 154, 168, 168, 182, 184, 241, 243, 248, 249, 259, 262, 269, 272, 277, 277, 284, 285, 300, 306, 312, 316, 316, 318, 322, 325, 332, 333, 342, 343, 350, 352, 386, 386, 577, 580, 582, 584]}, "dispersion_cm-1": {"(ζ, 0, 0)": {"ζ = 0": [0, 0, 0, 66, 66, 81, 107, 108, 130, 152, 153, 154, 155, 164, 189, 192, 199, 201, 231, 232, 241, 252, 262, 263, 268, 275, 276, 299, 300, 304, 308, 310, 317, 327, 328, 332, 338, 339, 345, 351, 352, 352, 392, 400, 564, 565, 577, 580], "ζ = 1/4*": [44, 48, 85, 98, 112, 113, 117, 130, 147, 154, 160, 166, 168, 169, 195, 197, 198, 200, 241, 242, 244, 258, 258, 262, 265, 283, 284, 299, 303, 305, 306, 315, 319, 323, 324, 328, 336, 338, 340, 345, 353, 354, 392, 399, 569, 570, 581, 584], "ζ = 1/2": [75, 81, 88, 97, 138, 140, 143, 143, 166, 167, 174, 176, 180, 181, 192, 194, 206, 208, 247, 248, 250, 250, 262, 262, 276, 277, 290, 291, 306, 308, 313, 314, 318, 319, 325, 325, 332, 335, 341, 344, 354, 354, 394, 394, 574, 575, 585, 590]}, "(0, ζ, 0)": {"ζ = 0": [0, 0, 0, 66, 66, 81, 107, 108, 130, 152, 153, 154, 155, 164, 189, 192, 199, 201, 231, 232, 243, 246, 262, 263, 269, 275, 275, 299, 300, 304, 308, 310, 317, 323, 327, 333, 336, 339, 343, 352, 352, 352, 392, 400, 564, 565, 577, 580], "ζ = 1/4*": [35, 37, 67, 71, 81, 85, 102, 118, 126, 130, 137, 139, 145, 155, 192, 197, 203, 208, 239, 242, 250, 253, 257, 264, 268, 277, 283, 290, 296, 304, 309, 312, 319, 322, 326, 332, 336, 338, 343, 349, 350, 352, 387, 397, 565, 567, 576, 578], "ζ = 1/2": [65, 68, 81, 82, 87, 94, 99, 100, 108, 114, 124, 145, 155, 161, 180, 185, 208, 226, 236, 242, 252, 256, 263, 269, 272, 281, 286, 288, 292, 298, 308, 315, 319, 321, 325, 328, 338, 339, 345, 345, 346, 352, 382, 392, 567, 568, 574, 577]}, "(0, 0, ζ)": {"ζ = 0": [0, 0, 0, 66, 66, 81, 107, 108, 130, 152, 153, 154, 155, 164, 189, 192, 199, 201, 231, 232, 241, 246, 262, 263, 268, 275, 275, 299, 300, 304, 308, 310, 317, 323, 327, 331, 335, 338, 339, 352, 352, 352, 392, 401, 564, 565, 580, 581], "ζ = 1/4*": [12, 20, 30, 65, 66, 80, 104, 109, 130, 150, 152, 153, 157, 165, 189, 191, 197, 199, 231, 232, 241, 246, 261, 264, 270, 275, 275, 299, 301, 303, 308, 312, 317, 323, 327, 332, 335, 338, 338, 352, 352, 352, 392, 401, 564, 565, 579, 582], "ζ = 1/2": [18, 29, 44, 64, 66, 79, 100, 111, 130, 145, 152, 153, 160, 166, 189, 191, 195, 195, 231, 232, 242, 246, 260, 265, 271, 275, 275, 299, 302, 302, 307, 313, 316, 323, 327, 333, 335, 336, 338, 352, 352, 352, 391, 401, 564, 565, 579, 582]}}, "density_of_states": {"bin_width_cm-1": 40, "percent_of_modes": [1, 3, 8, 14, 8, 4, 16, 15, 19, 4, 0, 0, 0, 0, 8]}, "mean_frequency_cm-1": 267, "mean_frequency_by_element_cm-1": {"Nb": 223, "S": 282}, "debye_temperature_of_the_mean_frequency_K": 513, "widest_gap_cm-1": 163, "branch_groups": [{"branches": 42, "range_cm-1": [0, 355], "kinetic_energy_percent": {"S": 73, "Nb": 27}}, {"branches": 2, "range_cm-1": [382, 401], "kinetic_energy_percent": {"S": 75, "Nb": 25}}, {"branches": 4, "range_cm-1": [564, 590], "kinetic_energy_percent": {"S": 99}}], "zero_point_energy_meV_per_atom": 49.7, "vibrational_free_energy_meV_per_atom": {"50 K": 50, "100 K": 48, "200 K": 36, "298 K": 16, "600 K": -86, "1000 K": -279}, "vibrational_entropy_J_per_K_mol_atoms": {"50 K": 1.5, "100 K": 5.9, "200 K": 15.9, "298 K": 23.8, "600 K": 39.8, "1000 K": 52.2}, "isochoric_heat_capacity_J_per_K_mol_atoms": {"50 K": 3.4, "100 K": 10.1, "200 K": 18.2, "298 K": 21.4, "600 K": 23.9, "1000 K": 24.6}, "isochoric_specific_heat_at_298_K_J_per_g_K": 0.452, "mean_on_site_force_constant_N_per_m": {"Nb": 328, "S": 184}, "rms_displacement_along_one_axis_at_298_K_Å": {"Nb": 0.07, "S": 0.091}, "rms_displacement_along_one_axis_at_0_K_Å": {"Nb": 0.033, "S": 0.05}, "rms_displacement_by_axis_at_298_K_Å": {"Nb": {"a": 0.074, "b": 0.063, "c": 0.074}, "S": {"a": 0.088, "b": 0.085, "c": 0.098}}}, "ground_state": {"method": "r²SCAN+rVV10", "program": "dft", "energy_above_hull_meV_per_atom": 21, "magnetic_order": "none"}, "notes_on_the_results": {"notes": ["The zone's boundary is listed only where a wave doubles the cell. The softest mode there has 51% of its kinetic energy on Nb and 49% on S, and moves the atoms mostly along a.", "The displacements are rough, since they rest on long waves that slide layers, chains or molecules past one another.", "The remaining notes are on the crystal's structure and ground state.", "The crystal lies 21 meV per atom above another structure of this formula, one from the Materials Project in space group P2_1/m.", "In r²SCAN+rVV10, a gap as narrow as this crystal's is often half the real one, or less."]}, "run_times": {"this_property": ["r²SCAN+rVV10 single point, 217 runs: from 17 s (16 atoms, 192 k-points) to 76 s (32 atoms, 96 k-points) on 16 vCPUs (AMD EPYC), summing to 2.9 h.", "r²SCAN DFPT permittivity and Born charges with their ground state (16 atoms, 128 k-points, further k-points of its own for the field's response): 6.7 min on 16 vCPUs (Intel Xeon).", "phonopy, phonon spectrum and thermal properties from given force constants (16 atoms): 6 s on 4 vCPUs (AMD EPYC).", "phonopy, phonon density of states from given force constants (16 atoms): 3 s on 4 vCPUs (AMD EPYC).", "phonopy, phonon dispersion from given force constants (16 atoms): 2 s on 4 vCPUs (AMD EPYC).", "Together these used 48 vCPU-hours."]}}